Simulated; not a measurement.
{"formula": "LiYW2O8", "space_group": "P2/c", "property": "orbital make-up of the electronic states", "method": {"name": "r²SCAN, with Löwdin's projections of the states", "program": "our DFT code", "known_error": "In our tests on 61 crystals, our DFT code and VASP agreed within 0.05 eV on a centre and 1 point on a share nine times in ten, but another choice of orbitals often changes a share by 10 to 60% of itself, and typically moves a centre by 0.1 eV, or by 0.3 for an early metal's d and 0.7 for a metal's p."}, "notes": ["Our DFT code projects the states on free atoms' orbitals, made orthogonal by Löwdin's method, and our own script averages over energy, so counts and shares are approximate.", "A shell's centre is the mean energy of the middle 80% of its filled states, over all its element's atoms, and its marks are the means around their 10% and 90% points. Its count includes its share of the bonds, so a formally empty shell has one too.", "What a shell has below the lowest energy that is counted, as in the 2s bands of N, O and F, is left out, so its count can be short.", "Energies are from the valence-band top, and states are counted down to −12 eV. A shell may have gaps between its marks, so its centre is a mean and needn't be a level. Weight in a distant band can pull a mark far out, and the centre too.", "The shares of the highest filled and the lowest empty state are means over any states that are degenerate with them. Those within 0.3 eV can differ, since a flatter band nearby can outweigh that state.", "The rest of the states lies in shells that aren't named, such as most elements' outer s, or in no orbital, as between the atoms. Most metals' empty p shells aren't projected on, so their neighbours' counts and shares take in part of that weight.", "The d shell of Y is wide enough to take in part of the neighbours' states, so its weight in the filled states can be too high.", "These states are calculated without spin–orbit coupling, which would split W 5d.", "The remaining notes are on the crystal's structure and ground state.", "In a wide-gap oxide of Ti, V, Nb, Ta, Mo or W, the gap in r²SCAN is typically 0 to 15% below the measured edge of absorption, by our tests."], "structure": {"cell": {"a": 4.973, "b": 5.891, "c": 10.895, "beta": 113.89}, "sites": [["Li", "2e", 0, 0.2466, 0.25], ["Y", "2f", 0.5, 0.8113, 0.25], ["W", "4g", 0.266, 0.3204, 0.018], ["O", "4g", 0.1489, 0.3923, 0.5954], ["O", "4g", 0.2256, 0.1309, 0.1363], ["O", "4g", 0.2861, 0.1334, 0.893], ["O", "4g", 0.3515, 0.4132, 0.387]], "relaxed_in": "r²SCAN", "starting_structure": "a calculated one from the Materials Project"}, "values": {"filled_shells": {"Y 4d": {"electrons_per_atom": 1.1, "centre_eV": -2.88, "lower_mark_eV": -4.8, "upper_mark_eV": -0.8}, "W 5d": {"electrons_per_atom": 3.0, "centre_eV": -3.88, "lower_mark_eV": -5.0, "upper_mark_eV": -2.1}, "O 2p": {"electrons_per_atom": 4.8, "centre_eV": -2.13, "lower_mark_eV": -4.6, "upper_mark_eV": -0.4}}, "shares_within_0.3_eV_of_the_valence_band_top_percent": {"O 2p": 97, "W 5d": 1, "Y 4d": 1, "the rest": 1}, "shares_within_0.3_eV_of_the_conduction_band_bottom_percent": {"W 5d": 67, "O 2p": 24, "Y 4d": 5, "the rest": 4}, "shares_of_the_highest_filled_state_percent": {"O 2p": 98, "the rest": 1}, "shares_of_the_lowest_empty_state_percent": {"W 5d": 68, "O 2p": 21, "Y 4d": 7, "the rest": 4}}, "ground_state": {"method": "r²SCAN", "program": "our DFT code", "energy_above_hull_meV_per_atom": 0, "magnetic_order": "none"}, "run_times": {"this_property": ["Our DFT code, r²SCAN single point with density of states (24 atoms, 75 k-points, 660-point k-mesh for the density of states): 38 s on 16 vCPUs (AMD EPYC)."]}}